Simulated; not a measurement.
{"formula": "Sc3WO7", "space_group": "C222_1", "property": "electric field gradients and quadrupole couplings", "method": {"name": "r²SCAN+U (U = 3 eV on W)", "program": "dft", "known_error": "In our tests on 74 crystals, none a known magnet or with a U, 83 quadrupole couplings lay typically 10% from the measured ones, but small ones can be far off, and in four salts with nearly degenerate d orbitals Fe's Mössbauer splittings were mostly 1.6 to 3 times too large."}, "notes": ["The gradients are for atoms at rest. Vzz is the tensor's principal value of largest size. A coupling is the size of eQVzz/h, for the isotope's tabulated quadrupole moment Q (Stone, IAEA, INDC(NDS)-0833, 2021). A site's number counts its element's sites in the structure's order.", "Spin–orbit coupling is left out, which can move the gradients at and beside W. In our tests it moved some heavy elements' by next to nothing, and Bi's in Bi₂Se₃ by over half.", "We haven't compared a gradient at W with measurement, so the known error doesn't cover it.", "The remaining notes are on the crystal's structure and ground state.", "The gap in r²SCAN+U may be too narrow, but a U on Mo or W can also open a gap in a crystal that is really a metal.", "The magnetic orders were compared without spin–orbit coupling, which is strong on W, and can change which is lowest.", "r²SCAN+U can choose the wrong magnetic order, or give one to a crystal that really has none.", "A U can give moments to a compound with one d electron that really has none, as it does the metal SrVO₃, and VO₂, whose ions really pair."], "caution": "The crystal's structure or ground state is in some doubt; see the notes after the results.", "values": {"sites": {"Sc1": {"Vzz_1e21_V_per_m2": 4.61, "asymmetry": 0.44, "Vzz_axis": "along a", "isotope": "45Sc", "quadrupole_coupling_size_MHz": 24.5, "highest_NQR_line_MHz": 5.15}, "Sc2": {"Vzz_1e21_V_per_m2": -2.57, "asymmetry": 0.72, "Vzz_axis": "towards a neighbouring O", "isotope": "45Sc", "quadrupole_coupling_size_MHz": 13.7, "highest_NQR_line_MHz": 2.77}, "W": {"Vzz_1e21_V_per_m2": -20.3, "asymmetry": 0.24}, "O1": {"Vzz_1e21_V_per_m2": -0.61, "asymmetry": 0.64, "isotope": "17O", "quadrupole_coupling_size_MHz": 0.381, "highest_NQR_line_MHz": 0.107}, "O2": {"Vzz_1e21_V_per_m2": 1.53, "asymmetry": 0.28, "isotope": "17O", "quadrupole_coupling_size_MHz": 0.949, "highest_NQR_line_MHz": 0.28}, "O3": {"Vzz_1e21_V_per_m2": -2.23, "asymmetry": 0.74, "isotope": "17O", "quadrupole_coupling_size_MHz": 1.38, "highest_NQR_line_MHz": 0.381}, "O4": {"Vzz_1e21_V_per_m2": 1.06, "asymmetry": 0.71, "isotope": "17O", "quadrupole_coupling_size_MHz": 0.658, "highest_NQR_line_MHz": 0.183}, "O5": {"Vzz_1e21_V_per_m2": 1.28, "asymmetry": 0.72, "isotope": "17O", "quadrupole_coupling_size_MHz": 0.792, "highest_NQR_line_MHz": 0.219}}}, "structure": {"cell": {"a": 7.186, "b": 9.994, "c": 7.003}, "sites": [["Sc", "4a", 0.0388, 0, 0], ["Sc", "8c", 0.2306, 0.2637, 0.7556], ["W", "4a", 0.5041, 0, 0], ["O", "4b", 0, 0.1309, 0.25], ["O", "4b", 0, 0.5895, 0.25], ["O", "4b", 0, 0.8606, 0.25], ["O", "8c", 0.1915, 0.3689, 0.0398], ["O", "8c", 0.2111, 0.3769, 0.4696]], "relaxed_in": "r²SCAN+U (U = 3 eV on W)", "starting_structure": "a calculated one from the Alexandria database"}, "ground_state": {"method": "r²SCAN+U", "program": "dft", "energy_above_hull_meV_per_atom": 76, "magnetic_order": "antiferromagnetic", "kind_of_order_is_decided_in_this_method": false}, "notes_on_the_results": {"notes": ["The gradients are those of the magnetic state, whose order, uneven filling of the orbitals or slight distortion can give a site a gradient or an asymmetry that the structure's symmetry forbids. Where it makes a site's atoms differ, the largest is given. Vzz runs from −2.57 to −2.39 at Sc2, from −0.61 to −0.57 at O1, from +1.32 to +1.53 at O2 and from +0.99 to +1.06 at O4. An NQR line leaves out the hyperfine field of that order, which would split it.", "The remaining notes are on the crystal's structure and ground state.", "The lowest calculated mixture of competing phases rests on the fitted energy of W, with which that metal's compounds are usually off by 0.1 eV for each of its atoms, and seldom by over 0.3. Alloys and other metal-rich compounds of W are left out in r²SCAN+U, and one of them might lower the mixture.", "In its magnetic order, a distortion shifts atoms by up to 0.01 Å, which is averaged out in the structure that is given.", "The electrons with a U may settle in several states, and this is the lowest that a search found in this cell.", "A U works against bonds between atoms of Mo or W, and favours moments in their place: in our tests with r²SCAN, it removed the pairs of MoO₂'s measured structure, and took the real La₂Mo₂O₇ from 9 to 67 meV per atom above the hull. Here such atoms have moments and lie near enough to bond, so those moments, the structure and any gap may be false, and the crystal may seem more stable than it is."]}, "run_times": {"this_property": ["r²SCAN+U single point with electric field gradients (44 atoms, 96 k-points, spin-polarised): 2.3 min on 16 vCPUs (AMD EPYC)."]}}